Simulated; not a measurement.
{"formula": "RbTiF4", "space_group": "Cmcm", "property": "magnetic ground state among collinear orders", "method": {"name": "r²SCAN+U (U = 1.4 eV on Ti)", "program": "dft", "known_error": "On oxides and halides with a U in our tests, it told rightly whether a magnet has a net moment or is an antiferromagnet in 158 of 184, missed measured ordered moments by 0.3 μB on average, and gave an order to 10 of 11 that really have none. Its competing phases and elements may have used any of our builds. Put on one zero, their energies agreed within 0.13 meV per atom in nine of ten, but about one magnetic run in fifty ended in another state."}, "notes": ["The moments are spins alone, and a site's is that within a sphere whose radius is about 0.4 of its atom's shortest bond.", "In our tests on five chlorides and bromides, the gap in r²SCAN with a U was up to 1.5 eV too narrow. We have tested no fluoride, whose gap may be several eV too narrow.", "A U can give moments to a compound with one d electron that really has none, as it does the metal SrVO₃, and VO₂, whose ions really pair."], "caution": "Some of these results are doubtful; see the notes after them.", "structure": {"cell": {"a": 4.076, "b": 12.609, "c": 7.955}, "sites": [["Rb", "4c", 0, 0.2721, 0.25], ["Ti", "4a", 0, 0, 0], ["F", "4b", 0, 0.5, 0], ["F", "4c", 0, 0.0346, 0.25], ["F", "8f", 0, 0.1477, 0.5461]], "relaxed_in": "r²SCAN+U (U = 1.4 eV on Ti)", "starting_structure": "a calculated one, made by putting other elements into a structure from the Materials Project or the Crystallography Open Database and relaxing it with the learned potential PET-OMat"}, "values": {"magnetic_order": "antiferromagnetic", "kind_of_order_is_decided_in_this_method": true, "net_moment_μB_per_formula_unit": 0.0, "site_moments_μB": {"Ti": [0.7, -0.7]}, "list_of_orders": [{"order": "the ground state's order (spins opposed in all of the Ti–Ti pairs at 3.98 Å, all at 4.08 Å and half at 6.63 Å)", "energy_meV_per_magnetic_atom": -17.9}, {"order": "spins opposed in half of the Ti–Ti pairs at 3.98 Å, all at 4.08 Å and half at 6.63 Å", "energy_meV_per_magnetic_atom": -13.8}, {"order": "spins opposed in none of the Ti–Ti pairs at 3.98 Å, all at 4.08 Å and half at 6.63 Å", "energy_meV_per_magnetic_atom": -9.7}, {"order": "spins opposed in all of the Ti–Ti pairs at 3.98 Å, none at 4.08 Å and none at 6.63 Å", "energy_meV_per_magnetic_atom": -8.3}, {"order": "parallel spins", "energy_meV_per_magnetic_atom": 0}]}, "ground_state": {"method": "r²SCAN+U", "program": "dft", "energy_above_hull_meV_per_atom": 0}, "notes_on_the_results": {"notes": ["By their coarse meshes of k-points, the list's energies can be several meV off.", "Spins are opposed in all of the Ti–Ti pairs at 3.98 Å and in all at 4.08 Å. The spins form alternating (112) layers, 2.8 Å apart. The pairs that F bridges at over 140° are Ti–F–Ti at 3.98 Å (155°) and 4.08 Å (180°), all opposed.", "This is the lowest state found from ten collinear starts. The list's distances and energies, per Ti, are from rougher runs with fewer k-points, on the structure relaxed from parallel spins. With the full k-points, and relaxed only where that promised a gain, this state lies 17.8 meV per Ti below parallel spins. Relaxing this order promised next to no gain, so its structure is the one to which the parallel start relaxed. The list leaves out further states, from −8.3 up.", "The electrons with a U may settle in several states, and this is the lowest that a search found in this cell."]}}